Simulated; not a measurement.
{"formula": "La3Mg2Pd3", "space_group": "P6_3/mcm", "property": "plasma frequency and Fermi velocity", "method": {"name": "r²SCAN", "program": "The DFT code and BoltzTraP2 26.3.1", "known_error": "In our tests on 28 metals, its plasma frequencies missed the measured ones by 13% in the median and were mostly too high, most of all in the magnets Fe and FeSn, at 1.7 and 2.6 times the measured."}, "notes": ["BoltzTraP2 interpolated the bands from 768 irreducible k-points. The sums over the Fermi surface are at 300 K, without spin–orbit coupling. The plasma frequency is Drude's, unscreened. All electrons are taken to have one mean free path λ, which isn't calculated. Correlations that make electrons heavier are left out."], "values": {"plasma_frequency_eV": 2.47, "rms_fermi_velocity_1e5_m_per_s": 2.78, "resistivity_times_mean_free_path_1e-16_ohm_m2": 24.5, "lowest_plasma_frequency_eV": 2.46, "highest_plasma_frequency_eV": 2.49, "resistivity_times_mean_free_path_along_best_axis_1e-16_ohm_m2": 23.9, "resistivity_times_mean_free_path_along_worst_axis_1e-16_ohm_m2": 25.7}, "structure": {"cell": {"a": 8.653, "c": 6.008}, "sites": [["La", "6g", 0.2713, 0, 0.25], ["Mg", "4d", "1/3", "2/3", 0], ["Pd", "6g", 0.601, 0, 0.25]], "relaxed_in": "r²SCAN", "starting_structure": "a calculated one from the Alexandria database"}, "ground_state": {"method": "r²SCAN", "program": "dft", "energy_above_hull_meV_per_atom": 48, "magnetic_order": "none"}, "notes_on_the_results": {"notes": ["The plasma frequency is 2.46 eV in the ab plane and 2.49 along c, with a root mean square of 2.47. On their own k-mesh, these sums have 0.74 states per eV and atom at the Fermi level.", "The resistivity times λ is 23.9 × 10⁻¹⁶ Ω m² in the ab plane and 25.7 along c, with a harmonic mean of 24.5."]}, "run_times": {"this_property": ["r²SCAN single point with band energies, 9 runs (16 atoms, 175 k-points): from 13 s (bands at 60 k-points) to 52 s (bands at 768 k-points) on 16 vCPUs (AMD EPYC), summing to 4.9 min.", "BoltzTraP2, band interpolation and Boltzmann transport, 5 runs (16 atoms, 10 bands): from 2 s (35 irreducible k-points) to 6 s (768 irreducible k-points) on 4 vCPUs (AMD EPYC), summing to 18 s.", "Together these used 80 vCPU-minutes."]}}